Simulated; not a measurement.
{"formula": "Cs2Ba3(P2O7)2", "space_group": "P2_12_12_1", "property": "the gap in a hybrid whose share of exact exchange follows the crystal's screening", "method": {"name": "a dielectric-dependent hybrid, starting from the crystal as relaxed in r²SCAN", "program": "dft", "run_in": "DD-r²SCANH with r²SCAN's spin–orbit coupling", "in_general": "DD-r²SCANH is r²SCAN with a share 1/ε∞ of exact exchange at every range. Elements beyond Ni bring spin–orbit coupling, except beside some lanthanides. Zero-point motion, narrowing wide gaps by up to 1 eV, is omitted. Allowing for both, over 39 solids (Riemelmoser et al., 2026, Nat. Commun. 17, 8323) its mean error was 0.1 eV for gaps under 4.5 eV and 0.4 above. HSE06 rivals it only below 2 eV. The DFT code gives the permittivity and the levels, and our own scripts find the band edges among them.", "caveats": ["This hybrid has no fitted number, but its authors chose r²SCAN as its base by agreement with measured band gaps, and this crystal may have been among those compared."]}, "notes": ["The DFT code calculated the crystal as relaxed in r²SCAN, with no atom moved, in the dielectric-dependent hybrid DD-r²SCANH, which here is r²SCAN with 38.6% exact exchange at every range."], "caution": "Some of these results are doubtful; see the notes after them.", "structure": {"cell": {"a": 9.017, "b": 9.641, "c": 18.807}, "sites": [["Cs", "4a", 0.0825, 0.1936, 0.127], ["Cs", "4a", 0.2288, 0.6663, 0.8285], ["Ba", "4a", 0.0644, 0.0309, 0.508], ["Ba", "4a", 0.0842, 0.1464, 0.8854], ["Ba", "4a", 0.2501, 0.6671, 0.1631], ["P", "4a", 0.0197, 0.8731, 0.0109], ["P", "4a", 0.1058, 0.9564, 0.714], ["P", "4a", 0.1195, 0.9558, 0.2951], ["P", "4a", 0.2153, 0.5902, 0.4936], ["O", "4a", 0.0034, 0.4832, 0.7254], ["O", "4a", 0.0318, 0.3076, 0.5585], ["O", "4a", 0.0361, 0.4877, 0.2299], ["O", "4a", 0.0463, 0.7649, 0.0681], ["O", "4a", 0.0886, 0.8145, 0.6809], ["O", "4a", 0.1139, 0.0735, 0.6598], ["O", "4a", 0.1162, 0.7156, 0.5045], ["O", "4a", 0.1173, 0.4655, 0.458], ["O", "4a", 0.1475, 0.9936, 0.3728], ["O", "4a", 0.1451, 0.9767, 0.0012], ["O", "4a", 0.1661, 0.3898, 0.9369], ["O", "4a", 0.1761, 0.8095, 0.2803], ["O", "4a", 0.2202, 0.4657, 0.0626], ["O", "4a", 0.2284, 0.0584, 0.2499]], "relaxed_in": "r²SCAN", "starting_structure": "a measured one from the Crystallography Open Database"}, "values": {"band_gap_by_DD-r²SCANH_in_eV": 8.84, "excess_of_the_least_direct_gap_over_the_band_gap_by_DD-r²SCANH_in_eV": null, "electronic_permittivity_by_r²SCAN": 2.59}, "notes_on_the_results": {"notes": ["That share is the inverse of the electronic permittivity, which by perturbation theory in r²SCAN is 2.59, the mean of the principal values 2.59, 2.59 and 2.60.", "Band gap in DD-r²SCANH, with r²SCAN's change from spin–orbit coupling: 8.84 eV. Without the coupling the band gap is 8.84 eV, direct, at Γ.", "The hybrid's own run with the coupling didn't finish, so the change that the coupling makes is r²SCAN's. Where that change is large, the gap may be up to 0.2 eV too wide. Whether it is direct with the coupling isn't known."], "on_the_method": {"caveats": ["The hybrid's own run with the coupling didn't finish, so the change that the coupling makes is r²SCAN's. Where that change is large, the gap may be up to 0.2 eV too wide."]}}, "run_times": {"this_calculation": ["r²SCAN DFPT permittivity and Born charges with their ground state (92 atoms, 8 k-points, further k-points of its own for the field's response): 5.3 min on 16 vCPUs (Intel Xeon).", "r²SCAN-based global hybrid single point with band energies (92 atoms, 4 k-points, bands at 1 k-point): 94 min on 32 vCPUs (Intel Xeon).", "r²SCAN+SOC single point with band energies (92 atoms, 4 k-points, with a search for the band edges over many further k-points): 13 min on 16 vCPUs (Intel Xeon).", "The DFT code, check of an input that wasn't run, unfinished: 53 s on 32 vCPUs (AMD EPYC).", "Together these used 55 vCPU-hours."]}}